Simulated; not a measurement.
{"formula": "Rb3Pm2SmO6", "space_group": "C2/m", "property": "effective masses", "method": {"name": "r²SCAN without spin–orbit coupling or phonons, as the bare bands' conductivity masses, averaged over each edge's carriers at 300 K", "program": "Our DFT code and BoltzTraP2 26.3.1", "known_error": "We have no test with 4f electrons in the core, and in our tests against HSE06 with spin–orbit coupling, r²SCAN's mean masses were 8% off for the electrons of 12 semiconductors and 13% off for the holes of nine, which were mostly too light."}, "notes": ["A carrier's mass is the harmonic mean over directions.", "The distance to the next band is the least at one k-point, among the states within 0.1 eV of the edge.", "Real 4f levels, which are left out, can lie within the gap, and then take the place of a band edge.", "Coordinates of k are in the reciprocal axes of the conventional cell.", "The remaining notes are on the crystal's structure and ground state.", "Pm and Sm are calculated as trivalent, with their 4f electrons held in the core, so those moments and levels are left out. Their PAW files are pslibrary's, regenerated with an added f projector that was set by agreement with VASP.", "Sm's empty 4f level may really lie below the conduction band, and narrow the gap.", "The gap in r²SCAN is usually too narrow, unless a real 4f level lies inside it."], "structure": {"cell": {"a": 6.239, "b": 10.807, "c": 6.87, "beta": 107.62}, "sites": [["Rb", "2a", 0, 0, 0], ["Rb", "4g", 0, 0.3336, 0], ["Pm", "4h", 0, 0.1667, 0.5], ["Sm", "2d", 0, 0.5, 0.5], ["O", "4i", 0.2289, 0, 0.6807], ["O", "8j", 0.2259, 0.3343, 0.6807]], "relaxed_in": "r²SCAN", "starting_structure": "a calculated one from the Alexandria database"}, "values": {"electron_mass_mₑ": 0.61, "electron_masses_by_direction_mₑ": {"at 2° from the normal to the ab plane": 0.62, "across that direction": 0.6}, "electron_density_of_states_mass_mₑ": 1.3, "effective_density_of_conduction_states_at_300_K_per_cm3": 3.9e+19, "conduction_bottom_at": "zone-boundary point k = (0, 1, 0)", "distance_to_the_next_conduction_band_eV": 0.75, "hole_mass_mₑ": 2.7, "hole_masses_by_direction_mₑ": {"at 4° from a": 2.2, "along b": 2.3, "at 4° from the normal to the ab plane": 4.3}, "hole_density_of_states_mass_mₑ": 8.1, "effective_density_of_valence_states_at_300_K_per_cm3": 5.7e+20, "valence_top_at": "Γ", "distance_to_the_next_valence_band_eV": 0.0}, "ground_state": {"method": "r²SCAN", "program": "our DFT code", "energy_above_hull_meV_per_atom": 0, "magnetic_order_without_4f_moments": "none"}, "notes_on_the_results": {"notes": ["Two bands meet at the valence top, to within 5 meV."]}, "run_times": {"this_property": ["Our DFT code, r²SCAN single point with band energies, 5 runs (12 atoms, 45 k-points): from 11 s (bands at 268 k-points) to 26 s (bands at 320 k-points) on 16 vCPUs (Intel Xeon), summing to 90 s.", "BoltzTraP2, band interpolation and Boltzmann transport (12 atoms, 9 bands, 595 irreducible k-points): 8 s on 4 vCPUs (AMD EPYC).", "Together these used 25 vCPU-minutes."]}}